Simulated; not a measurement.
{"formula": "La3PdCu2In3", "space_group": "P-62m", "property": "Bader charges", "method": {"name": "r²SCAN, with Bader's analysis of the density", "program": "our DFT code", "known_error": "In our tests on over 100 crystals, our DFT code's and VASP's mean charges of an element differed by 0.01 e in the median, and by about 0.3 e at most, in perchlorates, where our DFT code's match a calculation with all the electrons."}, "notes": ["A Bader charge is not an oxidation state: in a salt it's usually smaller, and in an alloy it also counts how the atoms share the space.", "Our own script averages the atoms' charges, and gives any maximum of the density on a bond between two like atoms of a non-metal or metalloid to those atoms.", "Electrons between the atoms, as in an electride, count as an atom's unless the density has a maximum there."], "structure": {"cell": {"a": 7.682, "c": 4.203}, "sites": [["La", "3f", 0.4157, 0, 0], ["Pd", "1a", 0, 0, 0], ["Cu", "2d", "1/3", "2/3", 0.5], ["In", "3g", 0.7533, 0, 0.5]], "relaxed_in": "r²SCAN", "starting_structure": "a calculated one from the Open Quantum Materials Database"}, "values": {"mean_charges_e": {"La": 1.35, "Pd": -1.09, "Cu": -0.98, "In": -0.34}, "mean_basin_volumes_Å3": {"La": 23.7, "Pd": 22.9, "Cu": 22.3, "In": 25.4}}, "ground_state": {"method": "r²SCAN", "program": "our DFT code", "energy_above_hull_meV_per_atom": 31, "magnetic_order": "none"}, "run_times": {"this_property": ["Our DFT code, r²SCAN single point with Bader charges (9 atoms, 588 k-points): 69 s on 4 vCPUs (Intel Xeon)."]}}